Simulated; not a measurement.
{"formula": "Cu2MnZr8(PO4)12", "space_group": "P-1", "property": "band gap", "method": {"name": "HSE06, without phonons or spin–orbit coupling", "program": "dft", "known_error": "In our tests on 44 magnetic insulators of 3d metals, HSE06 missed the measured gap, mostly an edge of absorption, by 0.7 eV on average, and was usually too wide."}, "notes": ["Whether the gap is direct is left open, since the calculated cell is nearly 2 copies of a smaller one, whose bands it folds together.", "Excitations within a partly filled d shell can absorb light far below this gap.", "The remaining notes are on the crystal's structure and ground state.", "r²SCAN binds monovalent Cu in oxides too weakly against divalent Cu and the metal, by about 0.1 eV for each Cu atom in our test against measurement. So it makes Cu₂O unstable against CuO and Cu, though the real one is stable.", "r²SCAN+U can choose the wrong magnetic order, or give one to a crystal that really has none."], "caution": "The crystal's structure or ground state is in some doubt; see the notes after the results.", "structure": {"cell": {"a": 8.932, "b": 8.975, "c": 15.485, "alpha": 89.89, "beta": 106.75, "gamma": 120.16}, "sites": [["Cu", "2i", 0.44, 0.1653, 0.6652], ["Mn", "1a", 0, 0, 0], ["Zr", "2i", 0.1283, 0.8367, 0.4259], ["Zr", "2i", 0.1489, 0.3707, 0.93], ["Zr", "2i", 0.3618, 0.3968, 0.3176], ["Zr", "2i", 0.3616, 0.909, 0.8204], ["P", "2i", 0.0354, 0.5115, 0.267], ["P", "2i", 0.0338, 0.0234, 0.7751], ["P", "2i", 0.2436, 0.7763, 0.0178], ["P", "2i", 0.249, 0.2619, 0.516], ["P", "2i", 0.4515, 0.3569, 0.1226], ["P", "2i", 0.4605, 0.8716, 0.6212], ["O", "2i", -0.0064, 0.8738, 0.2995], ["O", "2i", 0.0006, 0.3954, 0.8136], ["O", "2i", 0.052, 0.1055, 0.8693], ["O", "2i", 0.0605, 0.6084, 0.3552], ["O", "2i", 0.0798, 0.7916, 0.0222], ["O", "2i", 0.0997, 0.2808, 0.5331], ["O", "2i", 0.1298, 0.1647, 0.2478], ["O", "2i", 0.129, 0.6749, 0.7527], ["O", "2i", 0.1852, 0.5831, 1.0002], ["O", "2i", 0.1898, 0.0709, 0.495], ["O", "2i", 0.2109, 0.5135, 0.275], ["O", "2i", 0.2118, 0.0275, 0.786], ["O", "2i", 0.2653, 0.273, 0.0426], ["O", "2i", 0.2847, 0.8006, 0.5403], ["O", "2i", 0.3011, 0.8654, 0.9396], ["O", "2i", 0.3077, 0.3582, 0.4397], ["O", "2i", 0.3722, 0.9856, 0.3984], ["O", "2i", 0.3936, 0.5025, 0.909], ["O", "2i", 0.3991, 0.8613, 0.1088], ["O", "2i", 0.4175, 0.3441, 0.6082], ["O", "2i", 0.4403, 0.4454, 0.2022], ["O", "2i", 0.4395, 0.9627, 0.7004], ["O", "2i", 0.4882, 0.2122, 0.1482], ["O", "2i", 0.4863, 0.7227, 0.6524]], "relaxed_in": "r²SCAN+U (U = 1.7 eV on Mn)", "starting_structure": "a calculated one from the Materials Project"}, "values": {"band_gap_eV": 3.85, "gap_type": null, "least_direct_gap_eV": null, "sizes_of_the_largest_moments_within_atomic_spheres_μB": {"Mn": 4.44}}, "ground_state": {"method": "r²SCAN+U", "program": "dft", "energy_above_hull_meV_per_atom": 12, "band_gap_eV": 2.48, "magnetic_order": "ferromagnetic", "kind_of_order_is_decided_in_this_method": false}, "notes_on_the_results": {"notes": ["The remaining notes are on the crystal's structure and ground state.", "The magnetic order is undecided, since the lowest states are too close to rank with confidence. The spins lie 8.9 Å or more apart and hardly couple, so they would be paramagnetic at all but the lowest temperatures."]}, "run_times": {"this_property": ["HSE06 single point with band energies (71 atoms, 4 k-points, bands at 4 k-points, spin-polarised): 2.7 min on 32 vCPUs (Intel Xeon)."]}}